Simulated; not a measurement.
{"formula": "Ba2Pd2Ga", "space_group": "R-3m", "property": "orbital make-up of the electronic states", "method": {"name": "r²SCAN+rVV10, with Löwdin's projections of the states", "program": "our DFT code", "known_error": "In our tests on 61 crystals, our DFT code and VASP agreed within 0.05 eV on a centre and 1 point on a share nine times in ten, but another choice of orbitals often changes a share by 10 to 60% of itself, and typically moves a centre by 0.1 eV, or by 0.3 for an early metal's d and 0.7 for a metal's p."}, "notes": ["Our DFT code projects the states on free atoms' orbitals, made orthogonal by Löwdin's method, and our own script averages over energy, so counts and shares are approximate.", "A shell's centre is the mean energy of the middle 80% of its filled states, over all its element's atoms, and its marks are the means around their 10% and 90% points. Its count includes its share of the bonds, so a formally empty shell has one too.", "Energies are from the Fermi level, and states are counted down to −12 eV, or −17 for Ba 5p, Ga 4s and Ga 4p. A shell may have gaps between its marks, so its centre is a mean and needn't be a level. Weight in a distant band can pull a mark far out, and the centre too.", "Densities of states are of both spins, and are converged to about 5%, except beside narrow peaks and in dips. Those at the Fermi level are averaged over about 0.1 eV, so beside a steep edge they take in its tail.", "The rest of the states lies in shells that aren't named, such as most elements' outer s, or in no orbital, as between the atoms. Most metals' empty p shells aren't projected on, so their neighbours' counts and shares take in part of that weight.", "The empty d shell of Ba is projected on for the shares, and not for the counts.", "The d shell of Ba is wide enough to take in part of the neighbours' states, so its weight at the Fermi level can be too high.", "These states are calculated without spin–orbit coupling, which would split Ba 5p.", "The remaining notes are on the crystal's structure and ground state.", "r²SCAN+rVV10 can give a metal moments that are too large, or that the real one lacks, and can choose the wrong order."], "caution": "The crystal's structure or ground state is in some doubt; see the notes after the results.", "values": {"filled_shells": {"Ba 5p": {"electrons_per_atom": 6.0, "centre_eV": -14.3, "lower_mark_eV": -14.5, "upper_mark_eV": -14.1}, "Pd 4d": {"electrons_per_atom": 9.4, "centre_eV": -3.23, "lower_mark_eV": -4.5, "upper_mark_eV": -2.1}, "Ga 4s": {"electrons_per_atom": 1.4, "centre_eV": -6.55, "lower_mark_eV": -7.9, "upper_mark_eV": -1.5}, "Ga 4p": {"electrons_per_atom": 2.4, "centre_eV": -2.8, "lower_mark_eV": -5.5, "upper_mark_eV": -0.4}}, "states_at_the_fermi_level_per_eV_per_atom": 0.57, "mean_states_per_eV_per_atom_in_ranges_from_the_fermi_level": {"−1.5 to 0 eV": 0.47, "−0.3 to 0 eV": 0.54, "0 to 0.3 eV": 0.62, "0 to 1.5 eV": 0.83}, "shares_at_the_fermi_level_percent": {"Ba 5d": 45, "Ga 4p": 22, "Pd 4d": 11, "Ga 4s": 2, "the rest": 19}, "states_at_the_fermi_level_per_eV_per_atom_of_its_element": {"Ba 5d": 0.65, "Pd 4d": 0.16, "Ga 4s": 0.058, "Ga 4p": 0.63}}, "structure": {"cell": {"a": 4.401, "c": 28.487}, "sites": [["Ba", "6c", 0, 0, 0.4259], ["Pd", "6c", 0, 0, 0.3126], ["Ga", "3a", 0, 0, 0]], "relaxed_in": "r²SCAN+rVV10", "starting_structure": "a calculated one from the Alexandria database"}, "ground_state": {"method": "r²SCAN+rVV10", "program": "our DFT code", "energy_above_hull_meV_per_atom": 58, "magnetic_order": "ferromagnetic", "kind_of_order_is_decided_in_this_method": false}, "notes_on_the_results": {"notes": ["Within 1.5 eV of the Fermi level the density of states, per eV and atom and averaged over about 0.1 eV, is highest (1.25) at +1.00 eV. It stays above half of that from +0.43 to +1.33 eV. Within 1.5 eV of the Fermi level it is lowest (0.29) at −1.00 eV.", "The remaining notes are on the crystal's structure and ground state.", "Another structure of this formula, one built by analogy with a form of Ca₂Pd₂Ga, in space group C2/c, lies 51 meV per atom below the crystal.", "The magnetic order is undecided, since no order with opposed spins was tried."]}, "run_times": {"this_property": ["Our DFT code, r²SCAN+rVV10 single point with density of states, 6 runs (5 atoms, 17×17×17 k-mesh for the density of states, spin-polarised): from 65 s (10×10×10 k-mesh) to 2.6 min (14×14×14 k-mesh) on 16 vCPUs (Intel Xeon), summing to 12 min.", "Of these, the runs added for the analysis of the shells (methods run: r²SCAN+rVV10) used 94 vCPU-minutes.", "Of these, the runs added for the analysis of the Fermi level (methods run: r²SCAN+rVV10) used 91 vCPU-minutes.", "A calculation may also rest on runs that weren't added for it."]}}